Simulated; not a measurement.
{"formula": "Ge2AsTe4", "space_group": "C2/m", "property": "electric field gradients and quadrupole couplings", "method": {"name": "r²SCAN+rVV10", "program": "dft", "known_error": "In our tests on 74 crystals, 83 quadrupole couplings of various elements lay typically 10% from the measured ones, and within 25% four times in five, though small ones can be far off."}, "notes": ["The gradients are for atoms at rest. Vzz is the tensor's principal value of largest size. A coupling is the size of eQVzz/h, for the isotope's tabulated quadrupole moment Q (Stone, IAEA, INDC(NDS)-0833, 2021). A site's number counts its element's sites in the structure's order.", "Spin–orbit coupling is left out, which can move the gradients at and beside Te. In our tests it moved some heavy elements' by next to nothing, and Bi's in Bi₂Se₃ by over half."], "caution": "Some of these results are doubtful; see the notes after them.", "structure": {"cell": {"a": 15.563, "b": 3.984, "c": 7.045, "beta": 116.33}, "sites": [["Ge", "4i", 0.2548, 0, 0.2811], ["As", "2a", 0, 0, 0], ["Te", "4i", 0.1231, 0, 0.4567], ["Te", "4i", 0.3758, 0, 0.0424]], "relaxed_in": "r²SCAN+rVV10", "starting_structure": "a calculated one from the Alexandria database"}, "values": {"sites": {"Ge": {"Vzz_1e21_V_per_m2": 1.05, "asymmetry": 0.15, "isotope": "73Ge", "quadrupole_coupling_size_MHz": 5.0, "highest_NQR_line_MHz": 0.832}, "As": {"Vzz_1e21_V_per_m2": 2.62, "asymmetry": 0.94, "Vzz_axis": "at 69° to its shortest bond (to Te)", "isotope": "75As", "quadrupole_coupling_size_MHz": 19.7, "highest_NQR_line_MHz": 11.2}, "Te1": {"Vzz_1e21_V_per_m2": 21.9, "asymmetry": 0.12}, "Te2": {"Vzz_1e21_V_per_m2": -24.6, "asymmetry": 0.07}}}, "ground_state": {"method": "r²SCAN+rVV10", "program": "dft", "energy_above_hull_meV_per_atom": 81, "magnetic_order": "none"}, "notes_on_the_results": {"notes": ["By Löwdin's projections, As's p orbital along the axis of Vzz holds 1.00 electrons, and the two across it 1.02 each on average. These counts move charge from anions to cations, so they compare only between sites with like neighbours, and to about 0.03 electron. In our tests an imbalance of under 0.2 electron followed the gradient poorly.", "At Ge, Te1 and Te2, a coarser mesh of k-points may change the gradient by up to a quarter, or by 0.04 × 10²¹ V/m² where it is small.", "Where the asymmetry is near 1, Vzz's sign and axis say little."]}, "run_times": {"this_property": ["r²SCAN+rVV10 single point with electric field gradients, 2 runs (7 atoms): 17 s (1,024 k-points) and 25 s (2,160 k-points) on 16 vCPUs (AMD EPYC).", "r²SCAN+rVV10 single point (7 atoms, 480 k-points): 14 s on 16 vCPUs (AMD EPYC).", "Together these used 15 vCPU-minutes."]}}